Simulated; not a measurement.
{"formula": "Cr3Ni13", "space_group": "Amm2", "property": "Bader charges", "method": {"name": "r²SCAN, with Bader's analysis of the density", "program": "our DFT code", "known_error": "In our tests on over 100 crystals, our DFT code's and VASP's mean charges of an element differed by 0.01 e in the median, and by about 0.3 e at most, in perchlorates, where our DFT code's match a calculation with all the electrons."}, "notes": ["Sites are numbered by element in the order of the structure's list, and are given only where an element's atoms differ by 0.05 e or more.", "A Bader charge is not an oxidation state: in a salt it's usually smaller, and in an alloy it also counts how the atoms share the space.", "Our own script averages the atoms' charges, and gives any maximum of the density on a bond between two like atoms of a non-metal or metalloid to those atoms.", "Electrons between the atoms, as in an electride, count as an atom's unless the density has a maximum there.", "The remaining notes are on the crystal's structure and ground state.", "r²SCAN puts the magnetic metals Cr, Fe and Co too low in energy beside many of their compounds, so one that has been made can seem unstable, most of all where that element is among its competing phases.", "r²SCAN can give a metal moments that are too large, or that the real one lacks, and can choose the wrong order."], "caution": "The crystal's structure or ground state is in some doubt; see the notes after the results.", "structure": {"cell": {"a": 7.038, "b": 7.058, "c": 7.039}, "sites": [["Cr", "2a", 0, 0, 0], ["Cr", "4c", 0.2539, 0, 0.2593], ["Ni", "2a", 0, 0, 0.5079], ["Ni", "2b", 0.5, 0, 0.0037], ["Ni", "2b", 0.5, 0, 0.5075], ["Ni", "4c", 0.2513, 0, 0.7543], ["Ni", "4d", 0, 0.2496, 0.2538], ["Ni", "4e", 0.5, 0.2528, 0.2564], ["Ni", "8f", 0.2521, 0.2503, 0.0066]], "relaxed_in": "r²SCAN", "starting_structure": "a calculated one from the Alexandria database"}, "values": {"mean_charges_e": {"Cr": 0.76, "Ni": -0.18}, "charges_of_unlike_sites_e": {"Cr1": 0.7, "Cr2": 0.79, "Ni1": -0.1, "Ni2": -0.12, "Ni3": -0.17, "Ni4": -0.06, "Ni5": -0.28, "Ni6": -0.16, "Ni7": -0.22}, "mean_basin_volumes_Å3": {"Cr": 9.9, "Ni": 11.2}}, "ground_state": {"method": "r²SCAN", "program": "our DFT code", "energy_above_hull_meV_per_atom": 51, "magnetic_order": "ferrimagnetic", "kind_of_order_is_decided_in_this_method": false}, "notes_on_the_results": {"notes": ["The remaining notes are on the crystal's structure and ground state.", "The magnetic order is undecided, since most of the net moment is that of Cr spins, alone or in chains or layers, on which the other spins' couplings largely cancel, and no order was obtained that differs only in that these alternate.", "A non-collinear magnetic order, of which none was calculated, is likely to be lower.", "In its magnetic order, a distortion shifts atoms by up to 0.04 Å, which is averaged out in the structure that is given."]}, "run_times": {"this_property": ["Our DFT code, r²SCAN single point with Bader charges (16 atoms, 500 k-points, spin-polarised): 6.4 min on 16 vCPUs (Intel Xeon)."]}}